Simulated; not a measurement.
{"material": "I4/mmm Pt₂Si(101) on P-6m2 TaN(10-10)", "family": "joints between two conductors", "design": {"substrate": "TaN P-6m2", "film": "Pt2Si", "fit": 1}, "method": "One abrupt interface between two stoichiometric slabs in vacuum, at 0 K, with the film strained to the substrate. Indices are on the axes of each space group's standard setting. Each crystal was relaxed beforehand in r²SCAN+rVV10 in VASP. The learned potential PET-MAD ranked its faces and endings, and with D3 chose the arrangement, and but for magnetic metals and some other magnets set the film's thinning and inner displacements and each slab's far face, which DFT holds as they are. r²SCAN+rVV10 in our DFT code (PAW, 480 eV, dipole correction) relaxed up to 6 Å on each side of the interface, and the same atoms of each slab alone, for up to three pairs of endings. The values are those of the pair with the highest work of separation less the cost of its two cuts, which is the potential's less what the bare slabs gain in DFT.", "check_against_measurements": {"summary": "The works were compared with published values for 30 pairs. The 6 pairs of solid elements, whose values rest on estimated surface energies, were 0.27 J/m² off (root mean square), but the 24 of a metal on a carbide, nitride or boride, mostly measured as liquid drops and then raised by 28% (the median by which the solid metals' calculated surface energies exceed their liquids' measured surface tensions), were 1.3 J/m² too high on average, and their differences hardly beat predicting none (1.15 against 1.26 J/m²). The work functions of 41 faces, nearly all of elements, were 0.31 eV off, and 0.11 eV too low on average. Works between other compounds, and the distance, are unchecked. About a fifth of the library was added after this comparison: most of its magnets, ordered alloys and semimetals, every crystal of over 24 atoms, and those with Pr, Nd or a noble gas.", "properties": {"work of separation": {"bar": "missed, with an error in a change of 1.18 J/m², against a bar of 0.45 and 1.44 for predicting no change", "least_change_taken_as_resolved": "1.45 J/m²"}, "contact potential": {"bar": "missed, with an error in a change of 0.41 eV, against a bar of 0.30 and 0.82 for predicting no change", "least_change_taken_as_resolved": "0.45 eV"}}}, "warnings": ["Nothing tests how far the two crystals would react in time, or whether this interface could be grown. Other faces, endings or oxygen contents can give very different values."], "substrate": {"formula": "TaN", "space_group": "P-6m2", "lattice_lengths_A": [2.931, 2.931, 2.881], "face": "(10-10)", "cells_in_the_ending": 1, "outer_planes_before_relaxing": "N, Ta at 0.8 Å, N at 2.5 Å", "on_the_relaxed_bare_face": "each element's outermost atom lies at a depth of 0.0 Å for N and 0.6 Å for Ta", "bare_work_function_eV": 5.43}, "film": {"formula": "Pt2Si", "space_group": "I4/mmm", "lattice_lengths_A": [3.938, 3.938, 5.954], "face": "(101)", "cells_in_the_ending": 1, "outer_planes_before_relaxing": "Pt, Si at 0.8 Å, Pt at 1.6 Å", "on_the_relaxed_bare_face": "each element's outermost atom lies at a depth of 0.0 Å for Pt and 0.5 Å for Si", "note": "The lattice lengths are the unstrained crystal's, and the bare levels the strained film's.", "bare_work_function_eV": 5.05}, "fit": "3 cells of Pt₂Si(101) on 5 of TaN(10-10), with [11-1] along [1-213], in 42.2 Å² and 86 atoms; the film is strained by +1.4% and −1.3% in the plane and +0.1% along its normal", "values": {"work_of_separation_J_per_m2": 1.4, "shortest_distance_across_A": 2.21, "contact_potential_eV": -0.38}, "standard_errors": {}, "definitions": {"work_of_separation_J_per_m2": "The energy to part the interface into two relaxed slabs, with the film still strained.", "shortest_distance_across_A": "The shortest distance between an atom of the substrate and one of the film.", "contact_potential_eV": "The film's work function less the substrate's, on the bare faces that join."}, "search": ["the learned potential PET-MAD, with D3's dispersion, relaxed 32 placings, and has a work of separation of 1.34 J/m² for this one", "TaN ends, before relaxing and in one cell of its face, in N, Ta at 0.8 Å, N at 2.5 Å", "Pt₂Si ends, before relaxing and in one cell of its face, in Pt, Si at 0.8 Å, Pt at 1.6 Å"], "other_endings": [], "bonding": "shortest distance across 2.21 Å (Pt–N, the film's atom first); contacts within 1.17 times their covalent radii and 0.7 Å of both atoms' shortest: Pt–N 7.1 per nm² at 2.21–2.25 Å, Pt–Ta 7.1 per nm² at 2.86–2.87 Å", "structure": {"cell_A": [[2.881, 2.93, 0.0], [-8.642, 5.861, 0.0], [0.0, 0.0, 38.4]], "symbols": "Ta N Ta N Ta N Ta N Ta N Ta N Ta N Ta N Ta N Ta N Ta N Ta N Ta N Ta N Ta N Ta N Ta N Ta N Ta N Ta N Ta N Ta N Ta N Ta N Ta N Pt Si Pt Pt Si Pt Pt Si Pt Pt Si Pt Pt Si Pt Pt Si Pt Pt Si Pt Pt Si Pt Pt Si Pt Pt Si Pt Pt Si Pt Pt Si Pt", "substrate_atoms": 50, "positions_from_the_learned_potential_A": [[0.0, 0.0, 7.22], [-4.32, 7.33, 8.06], [-5.76, 7.33, 9.74], [-4.32, 5.86, 10.59], [-5.76, 8.79, 12.28], [-4.32, 7.33, 13.12], [-5.76, 7.32, 14.82], [-4.32, 5.86, 15.64], [-5.76, 5.85, 17.39], [-4.34, 7.3, 18.08], [-2.88, 5.86, 7.22], [-1.44, 4.4, 8.06], [-2.88, 4.4, 9.74], [-1.44, 2.93, 10.59], [-2.88, 5.86, 12.28], [-1.44, 4.4, 13.12], [-2.88, 4.4, 14.82], [-1.43, 2.94, 15.65], [-2.88, 2.94, 17.41], [-1.42, 4.42, 18.1], [-5.76, 5.86, 7.22], [-4.32, 4.4, 8.06], [-5.76, 4.4, 9.74], [-1.44, 5.86, 10.59], [-5.76, 5.86, 12.28], [-4.32, 4.4, 13.12], [-5.76, 4.39, 14.82], [-1.43, 5.86, 15.64], [-2.88, 5.86, 17.4], [-4.32, 4.41, 17.99], [0.0, 2.93, 7.22], [1.44, 1.47, 8.06], [0.0, 1.47, 9.74], [-7.2, 5.86, 10.59], [-0.0, 2.93, 12.28], [1.44, 1.47, 13.12], [-0.0, 1.46, 14.82], [-7.21, 5.85, 15.66], [-0.01, 0.02, 17.39], [1.4, 1.46, 18.08], [-2.88, 2.93, 7.22], [-1.44, 1.47, 8.06], [0.0, 4.4, 9.74], [1.44, 2.93, 10.59], [-2.88, 2.93, 12.28], [-1.44, 1.47, 13.12], [0.01, 4.4, 14.82], [1.44, 2.92, 15.65], [0.0, 2.93, 17.39], [-1.43, 1.46, 17.99], [-2.89, 4.82, 31.18], [-5.12, 4.15, 30.7], [-4.49, 6.45, 29.74], [-5.15, 4.19, 28.16], [-4.52, 6.44, 27.33], [-2.92, 4.79, 26.53], [-4.56, 6.32, 24.89], [-2.98, 4.66, 24.09], [-5.24, 3.96, 23.26], [-3.05, 4.59, 21.65], [-1.45, 2.96, 20.83], [-4.58, 6.26, 19.99], [-6.73, 5.79, 31.18], [-6.08, 8.06, 30.7], [0.31, 1.57, 29.74], [-6.11, 8.09, 28.16], [0.28, 1.56, 27.33], [-6.76, 5.77, 26.53], [0.24, 1.44, 24.89], [-6.79, 5.65, 24.08], [-6.14, 7.91, 23.26], [-6.81, 5.65, 21.63], [-5.24, 3.98, 20.81], [0.18, 1.36, 19.93], [0.95, 3.84, 31.18], [-1.28, 3.17, 30.7], [-3.53, 2.55, 29.74], [-1.31, 3.21, 28.16], [-3.56, 2.54, 27.33], [0.92, 3.82, 26.53], [-0.72, 5.34, 24.89], [0.89, 3.7, 24.07], [-1.35, 3.02, 23.25], [0.88, 3.63, 21.61], [-6.17, 7.87, 20.82], [-0.82, 5.24, 20.09]], "relaxed_positions_A": [[0.0, 0.0, 7.22], [-4.32, 7.33, 8.06], [-5.76, 7.33, 9.74], [-4.32, 5.86, 10.59], [-5.76, 8.79, 12.28], [-4.32, 7.33, 13.12], [-5.76, 7.31, 14.82], [-4.32, 5.86, 15.65], [-5.75, 5.84, 17.39], [-4.33, 7.28, 18.06], [-2.88, 5.86, 7.22], [-1.44, 4.4, 8.06], [-2.88, 4.4, 9.74], [-1.44, 2.93, 10.59], [-2.88, 5.86, 12.28], [-1.44, 4.4, 13.12], [-2.88, 4.4, 14.82], [-1.43, 2.94, 15.66], [-2.88, 2.93, 17.4], [-1.4, 4.42, 18.05], [-5.76, 5.86, 7.22], [-4.32, 4.4, 8.06], [-5.76, 4.4, 9.74], [-1.44, 5.86, 10.59], [-5.76, 5.86, 12.28], [-4.32, 4.4, 13.12], [-5.76, 4.39, 14.82], [-1.43, 5.85, 15.66], [-2.87, 5.85, 17.39], [-4.31, 4.4, 17.95], [0.0, 2.93, 7.22], [1.44, 1.47, 8.06], [0.0, 1.47, 9.74], [-7.2, 5.86, 10.59], [0.0, 2.93, 12.28], [1.44, 1.47, 13.12], [0.0, 1.46, 14.82], [-7.21, 5.85, 15.67], [-0.0, -0.0, 17.37], [1.39, 1.45, 18.04], [-2.88, 2.93, 7.22], [-1.44, 1.47, 8.06], [0.0, 4.4, 9.74], [1.44, 2.93, 10.59], [-2.88, 2.93, 12.28], [-1.44, 1.47, 13.12], [0.01, 4.4, 14.82], [1.44, 2.92, 15.66], [0.01, 2.92, 17.37], [-1.39, 1.45, 18.0], [-2.9, 4.92, 31.2], [-5.14, 4.26, 30.73], [-4.5, 6.56, 29.77], [-5.16, 4.29, 28.19], [-4.53, 6.55, 27.36], [-2.93, 4.9, 26.56], [-4.57, 6.43, 24.91], [-2.99, 4.74, 24.1], [-5.27, 4.05, 23.29], [-3.08, 4.62, 21.66], [-1.5, 2.96, 20.84], [-4.63, 6.27, 20.0], [-6.74, 5.9, 31.2], [-6.1, 8.16, 30.73], [0.3, 1.68, 29.77], [-6.12, 8.2, 28.19], [0.27, 1.67, 27.36], [-6.77, 5.88, 26.56], [0.23, 1.54, 24.91], [-6.81, 5.74, 24.1], [-6.17, 7.99, 23.29], [-6.86, 5.67, 21.63], [-5.28, 3.98, 20.83], [0.13, 1.35, 19.9], [0.94, 3.95, 31.2], [-1.29, 3.28, 30.73], [-3.54, 2.65, 29.77], [-1.32, 3.32, 28.19], [-3.57, 2.64, 27.36], [0.91, 3.92, 26.56], [-0.73, 5.45, 24.91], [0.86, 3.78, 24.08], [-1.39, 3.08, 23.27], [0.81, 3.63, 21.61], [-6.22, 7.88, 20.83], [-0.87, 5.24, 20.05]], "largest_force_eV_per_A": 0.054}, "run_times": ["structure search with the learned potential PET-MAD and D3 (86 atoms): 128 s on 16 vCPUs (AMD EPYC).", "r²SCAN+rVV10 relaxation of a slab in our DFT code, 3 runs (36 to 86 atoms): 27 to 125 s each on 16 vCPUs (AMD EPYC).", "r²SCAN+rVV10 single point of a slab in our DFT code, 3 runs (36 to 86 atoms): 41 to 180 s each on 16 vCPUs (AMD EPYC, Intel Xeon)."]}